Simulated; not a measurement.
{"formula": "La4Ru2Cu", "space_group": "Cm", "property": "plasma frequency and Fermi velocity", "method": {"name": "r²SCAN", "program": "The DFT code and BoltzTraP2 26.3.1", "known_error": "In our tests on 28 metals, its plasma frequencies missed the measured ones by 13% in the median and were mostly too high, most of all in the magnets Fe and FeSn, at 1.7 and 2.6 times the measured."}, "notes": ["BoltzTraP2 interpolated the bands from 1146 irreducible k-points. The sums over the Fermi surface are at 300 K, without spin–orbit coupling. The plasma frequency is Drude's, unscreened. All electrons are taken to have one mean free path λ, which isn't calculated. Correlations that make electrons heavier are left out."], "structure": {"cell": {"a": 12.345, "b": 8.504, "c": 7.814, "beta": 111.25}, "sites": [["La", "2a", 0, 0, 0], ["La", "2a", 0.0026, 0, 0.4771], ["La", "2a", 0.4885, 0, 0.4655], ["La", "2a", 0.504, 0, 0.0058], ["La", "4b", 0.2273, 0.2355, 0.3637], ["La", "4b", 0.242, 0.2257, 0.8656], ["Ru", "2a", 0.2589, 0, 0.121], ["Ru", "2a", 0.286, 0, 0.6414], ["Ru", "4b", 0.4524, 0.2488, 0.2193], ["Cu", "2a", 0.7842, 0, 0.6415], ["Cu", "2a", 0.7917, 0, 0.1344]], "relaxed_in": "r²SCAN", "starting_structure": "a calculated one from the Alexandria database"}, "values": {"plasma_frequency_eV": 2.19, "rms_fermi_velocity_1e5_m_per_s": 2.73, "resistivity_times_mean_free_path_1e-16_ohm_m2": 29.9, "lowest_plasma_frequency_eV": 2.14, "highest_plasma_frequency_eV": 2.21, "resistivity_times_mean_free_path_along_best_axis_1e-16_ohm_m2": 28.4, "resistivity_times_mean_free_path_along_worst_axis_1e-16_ohm_m2": 33.0}, "ground_state": {"method": "r²SCAN", "program": "dft", "energy_above_hull_meV_per_atom": 75, "magnetic_order": "none"}, "notes_on_the_results": {"notes": ["The plasma frequency is 2.21 eV along a, 2.21 along b and 2.14 normal to the ab plane, with a root mean square of 2.19. On their own k-mesh, these sums have 0.67 states per eV and atom at the Fermi level.", "The resistivity times λ is 28.4 × 10⁻¹⁶ Ω m² along b, 28.7 at 11° from the normal to the bc plane and 33.0 at 11° from c, with a harmonic mean of 29.9."]}, "run_times": {"this_property": ["r²SCAN single point with band energies, 8 runs (14 atoms, 120 k-points): from 17 s (bands at 55 k-points) to 3.6 min (bands at 320 k-points) on 16 vCPUs, summing to 14 min.", "BoltzTraP2, band interpolation and Boltzmann transport, 4 runs (14 atoms, 7 bands): from 2 s (55 irreducible k-points) to 7 s (1,146 irreducible k-points) on 4 vCPUs (AMD EPYC), summing to 13 s.", "Together these used 3.7 vCPU-hours."]}}